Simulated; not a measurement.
{"formula": "LiYCoF6", "space_group": "P4_2nm", "property": "band gap", "method": {"name": "HSE06, without phonons or spin–orbit coupling", "program": "dft", "known_error": "In our tests on 44 magnetic insulators of 3d metals, HSE06 missed the measured gap, mostly an edge of absorption, by 0.7 eV on average, and was usually too wide."}, "notes": ["HSE06's band edges were sought on its k-mesh, at points where the ground state's bands lie at or near their edges, and where its own levels pointed to a narrower gap. So a place that symmetry doesn't fix is usually taken from those bands, and is only rough.", "Excitations within a partly filled d shell can absorb light far below this gap.", "Coordinates of k are in the reciprocal axes of the conventional cell.", "The remaining notes are on the crystal's structure and ground state.", "r²SCAN+U can choose the wrong magnetic order, or give one to a crystal that really has none."], "caution": "The crystal's structure or ground state is in some doubt; see the notes after the results.", "structure": {"cell": {"a": 4.859, "c": 9.687}, "sites": [["Li", "2a", 0, 0, 0], ["Y", "2a", 0, 0, 0.3365], ["Co", "2a", 0, 0, 0.6695], ["F", "4c", 0.1848, 0.1848, 0.8358], ["F", "4c", 0.2013, 0.2013, 0.5108], ["F", "4c", 0.2052, 0.2052, 0.165]], "relaxed_in": "r²SCAN+U (U = 2.3 eV on Co)", "starting_structure": "a calculated one from the Alexandria database"}, "values": {"band_gap_eV": 5.25, "gap_type": "direct", "valence_top_at": "near k = (0.17, 0, 0)", "conduction_bottom_at": "near k = (0.17, 0, 0)", "least_direct_gap_eV": 5.25, "sizes_of_the_largest_moments_within_atomic_spheres_μB": {"Co": 2.66}}, "ground_state": {"method": "r²SCAN+U", "program": "dft", "energy_above_hull_meV_per_atom": 82, "band_gap_eV": 4.09, "magnetic_order": "ferromagnetic", "kind_of_order_is_decided_in_this_method": false}, "notes_on_the_results": {"notes": ["Both edges belong to the minority spin.", "The valence bands are as high at Z, to within 0.01 eV.", "The conduction bands are as low at a point near k = (0.25, 0.25, 0), to within 0.01 eV.", "The remaining notes are on the crystal's structure and ground state.", "The magnetic order is undecided, since the lowest states are too close to rank with confidence."]}, "run_times": {"this_property": ["HSE06 single point with band energies (18 atoms, 32 k-points, bands at 2 k-points, spin-polarised): 25 s on 16 vCPUs (AMD EPYC)."]}}